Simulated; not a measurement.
{"formula": "TaCoGe", "space_group": "Pnma", "property": "Bader charges", "method": {"name": "r²SCAN, with Bader's analysis of the density", "program": "our DFT code", "known_error": "In our tests on over 100 crystals, our DFT code's and VASP's mean charges of an element differed by 0.01 e in the median, and by about 0.3 e at most, in perchlorates, where our DFT code's match a calculation with all the electrons."}, "notes": ["A Bader charge is not an oxidation state: in a salt it's usually smaller, and in an alloy it also counts how the atoms share the space.", "Our own script averages the atoms' charges, and gives any maximum of the density on a bond between two like atoms of a non-metal or metalloid to those atoms.", "Electrons between the atoms, as in an electride, count as an atom's unless the density has a maximum there.", "The values leave out spin–orbit coupling.", "The remaining notes are on the crystal's structure and ground state.", "A real form can lie above another if it is made at high pressure or temperature. DFT can also misrank two forms, as r²SCAN puts rutile above anatase, and hcp Co above bcc.", "r²SCAN puts the magnetic metals Cr, Fe and Co too low in energy beside many of their compounds, so one that has been made can seem unstable, most of all where that element is among its competing phases."], "structure": {"cell": {"a": 6.278, "b": 3.718, "c": 7.081}, "sites": [["Ta", "4c", 0.0205, 0.25, 0.1832], ["Co", "4c", 0.1394, 0.25, 0.5634], ["Ge", "4c", 0.2695, 0.25, 0.8819]], "relaxed_in": "r²SCAN", "starting_structure": "a calculated one from the Materials Project"}, "values": {"mean_charges_e": {"Ta": 1.24, "Co": -0.43, "Ge": -0.81}, "mean_basin_volumes_Å3": {"Ta": 14.1, "Co": 12.1, "Ge": 15.2}}, "ground_state": {"method": "r²SCAN", "program": "our DFT code", "energy_above_hull_meV_per_atom": 111, "magnetic_order": "none"}, "notes_on_the_results": {"notes": ["The remaining notes are on the crystal's structure and ground state.", "The crystal lies 111 meV per atom above another structure of this formula, one from Alexandria in space group F-43m."]}, "run_times": {"this_property": ["Our DFT code, r²SCAN single point with Bader charges (12 atoms, 540 k-points): 44 s on 4 vCPUs (AMD EPYC)."]}}